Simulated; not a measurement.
{"formula": "Cu3Sb", "space_group": "Fm-3m", "property": "Bader charges", "method": {"name": "r²SCAN, with Bader's analysis of the density", "program": "our DFT code", "known_error": "In our tests on over 100 crystals, our DFT code's and VASP's mean charges of an element differed by 0.01 e in the median, and by about 0.3 e at most, in perchlorates, where our DFT code's match a calculation with all the electrons."}, "notes": ["Sites are numbered by element in the order of the structure's list, and are given only where an element's atoms differ by 0.05 e or more.", "A Bader charge is not an oxidation state: in a salt it's usually smaller, and in an alloy it also counts how the atoms share the space.", "Our own script averages the atoms' charges, and gives any maximum of the density on a bond between two like atoms of a non-metal or metalloid to those atoms.", "Electrons between the atoms, as in an electride, count as an atom's unless the density has a maximum there.", "The values leave out spin–orbit coupling.", "The remaining notes are on the crystal's structure and ground state.", "A real form can lie above another if it is made at high pressure or temperature. DFT can also misrank two forms, as r²SCAN puts rutile above anatase, and hcp Co above bcc."], "caution": "The crystal's structure or ground state is in some doubt; see the notes after the results.", "values": {"mean_charges_e": {"Cu": 0.06, "Sb": -0.17}, "charges_of_unlike_sites_e": {"Cu1": 0.09, "Cu2": 0.04}, "mean_basin_volumes_Å3": {"Cu": 12.7, "Sb": 20.7}}, "structure": {"cell": {"a": 6.169}, "sites": [["Cu", "4a", 0, 0, 0], ["Cu", "8c", 0.25, 0.25, 0.25], ["Sb", "4b", 0.5, 0.5, 0.5]], "relaxed_in": "r²SCAN", "starting_structure": "a calculated one from the Materials Project"}, "ground_state": {"method": "r²SCAN", "program": "our DFT code", "energy_above_hull_meV_per_atom": 210, "magnetic_order": "none"}, "notes_on_the_results": {"notes": ["The remaining notes are on the crystal's structure and ground state.", "Another structure of this formula, one built by analogy with a form of Cu₃As, in space group I-43d, lies 119 meV per atom below the crystal."]}, "run_times": {"this_property": ["Our DFT code, r²SCAN single point with Bader charges (4 atoms, 15×15×15 k-mesh): 10 s on 4 vCPUs (AMD EPYC)."]}}